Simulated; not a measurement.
{"formula": "CdTe", "space_group": "P6_3mc", "property": "infrared spectrum", "method": {"name": "r²SCAN+rVV10, from the harmonic vibrations at Γ and the Born charges, with the response to a field in r²SCAN", "program": "dft", "known_error": "In our tests of r²SCAN on 200 measured infrared and Raman lines of 41 crystals, half of the frequencies were within 1.6% and nine in ten within 7%, soft ones worst, but no intensity was compared with a measurement."}, "notes": ["By symmetry, the optical modes are 2E2, seen in Raman spectra alone; A1 + E1, seen in both Raman and infrared spectra; and 2B1, seen in neither.", "The lines are at their harmonic, transverse frequencies. Stability away from Γ wasn't calculated. Intensities are areas, averaged over directions and for a mole of the formula as it's written. A relative one has the largest as 100, and is null where symmetry forbids the line. Brackets give the direction of the field that is absorbed. Only the main shares of the kinetic energy are given. A line with no motion named may still stretch bonds.", "The values leave out spin–orbit coupling.", "The remaining notes are on the crystal's structure and ground state.", "The gap in r²SCAN+rVV10 is typically 20 to 30% too narrow, by our tests.", "With spin–orbit coupling a gap in r²SCAN+rVV10 is usually too narrow, so it needn't be nearer the real one than the gap without."], "values": {"infrared_active_lines": 2, "strongest_line_cm-1": 141, "its_intensity_km_per_mol": 149, "total_intensity_km_per_mol": 232, "highest_polar_longitudinal_frequency_cm-1": 167, "lines": [{"frequency_cm-1": 26, "symmetry": "E2", "relative_intensity": null, "raman_active": true, "kinetic_energy": "Cd 53%, Te 47%"}, {"frequency_cm-1": 107, "symmetry": "B1", "relative_intensity": null, "raman_active": false, "kinetic_energy": "Cd 64%, Te 36%"}, {"frequency_cm-1": 140, "symmetry": "A1 (∥ c)", "relative_intensity": 55, "raman_active": true, "kinetic_energy": "Cd 53%, Te 47%", "motion": "stretches Cd–Te"}, {"frequency_cm-1": 141, "symmetry": "E2", "relative_intensity": null, "raman_active": true, "kinetic_energy": "Te 53%, Cd 47%", "motion": "stretches Cd–Te"}, {"frequency_cm-1": 141, "symmetry": "E1 (⊥ c)", "relative_intensity": 100, "raman_active": true, "kinetic_energy": "Cd 53%, Te 47%", "motion": "stretches Cd–Te"}, {"frequency_cm-1": 147, "symmetry": "B1", "relative_intensity": null, "raman_active": false, "kinetic_energy": "Te 64%, Cd 36%"}]}, "measured": ["Measured on CdTe (phase not stated): zone-centre LO phonon 171 cm⁻¹ (single crystal, 80 K, polished on pitch, infrared reflectivity).", "Measured on CdTe (phase not stated): zone-centre LO phonon 21.2 meV (80 K).", "Measured on CdTe (zincblende, F-43m): zone-centre LO phonon 167 cm⁻¹ (298 K)."], "structure": {"cell": {"a": 4.605, "c": 7.55}, "sites": [["Cd", "2b", "1/3", "2/3", 0], ["Te", "2b", "1/3", "2/3", 0.3742]], "relaxed_in": "r²SCAN+rVV10", "starting_structure": "a calculated one from the Materials Project"}, "ground_state": {"method": "r²SCAN+rVV10", "program": "dft", "energy_above_hull_meV_per_atom": 0, "magnetic_order": "none"}, "notes_on_the_results": {"notes": ["The Born charges, as means over directions and each element's atoms, are 2.18 for Cd and −2.18 for Te."]}, "run_times": {"this_property": ["r²SCAN+rVV10 finite-difference Γ-point phonons with their ground state (4 atoms, 196 k-points): 22 s on 16 vCPUs (AMD EPYC).", "r²SCAN DFPT permittivity and Born charges with their ground state (4 atoms, 196 k-points, 1,568-point k-mesh for the field's response in a reduced basis): 4.1 min on 4 vCPUs (AMD EPYC).", "Together these used 22 vCPU-minutes."]}}